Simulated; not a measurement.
{"material": "amorphous Hf₄₈Y₃₃Si₁₉ oxide", "family": "amorphous high-κ oxides", "design": {"base": "Hf", "second": "Y", "second_percent": 33, "third": "Si", "third_percent": 19, "fourth": null, "fourth_percent": 0, "nitrogen": 0}, "nominal_atomic_percent": {"Hf": 16.93, "O": 64.73, "Si": 6.7, "Y": 11.64}, "method": "The learned potential PET-MAD-S 1.6 cooled 6 melts of about 100 atoms (starting temperature 4300 to 4500 K) at 95 to 99 K/ps, with its pressure corrected to DFT's, to 45% of their starting temperature, and then to 300 K in a few ps. r²SCAN+rVV10 then relaxed each glass's atoms and volume at 0 K. Springs kept the hot anions from pairing. So fast a quench leaves more disorder than a real glass has, and the composition may really crystallise or unmix. VASP then calculated the cells in r²SCAN+rVV10 at one k-point, without spin. A learned potential proposes how the ions follow a strain or a field, and directions in which it slides are pinned. That can leave one cell's modulus a fifth too high. The moduli are Voigt's averages, an upper bound. Neighbours are counted within 1.32 times the cation's usual distance to its three nearest anions, and their means are over the cations. The mean bond length averages each kind of bond's median. The formation energy is from the elements' crystals and molecules, with no correction. The electrons' responses are plain r²SCAN's. The spectrum is of independent electrons on a finer mesh, with the empty bands raised by HSE06's shift. Tauc's line is fitted where α is 30,000 to 200,000 per cm, and no gap is given where it ends well below the cells' lowest transitions. The index is at 633 nm, from ε∞ in a finite field, with that spectrum's dispersion.", "check_against_measurements": {"summary": "Against measurements on dense films and bulk glasses of oxides and oxynitrides, this method's mean error, and its root-mean-square error in a change, were: density 1% low and 5% (45 cases); Young's modulus 18% low and 21% (29 cases); index 1% high and 3% (34 cases); dielectric constant κ 3% low and 37% (76 cases); Tauc gap 13% low and 23% (31 cases, and 1 with no value). Over amorphous materials of all sorts, they were 1% high and 2% for 50 bond lengths, and 1% high and 13% for 53 coordination numbers. No formation energy or thermal conductivity was compared.", "properties": {"density": {"bar": "met", "least_change_taken_as_resolved": "12%"}, "Young's modulus": {"bar": "missed, with an error in a change of 21% (23% among films), against a bar of 11% and 64% for predicting no change", "least_change_taken_as_resolved": "26%"}, "refractive index": {"bar": "missed, with an error in a change of 4.1% among films, against a bar of 3.5% and 19% for predicting no change", "least_change_taken_as_resolved": "7%"}, "dielectric constant κ": {"bar": "missed, with an error in a change of 37% (45% among films), against a bar of 15% and 90% for predicting no change", "least_change_taken_as_resolved": "57%"}, "Tauc gap": {"bar": "missed, with an error in a change of 23%, against a bar of 9% and 39% for predicting no change", "least_change_taken_as_resolved": "26%"}, "mean bond length": {"bar": "missed, with an error in a change of 2.7% among films, against a bar of 2% and 22% for predicting no change", "least_change_taken_as_resolved": "4%"}, "mean coordination number": {"bar": "missed, with an error in a change of 13% (15% among films), against a bar of 10% and 69% for predicting no change", "least_change_taken_as_resolved": "17%"}}}, "density_g_per_cm3": {"mean": 6.719, "standard_error": 0.063, "cells": 6}, "youngs_modulus_gpa": {"mean": 122.707, "standard_error": 9.117, "cells": 6}, "refractive_index": {"mean": 1.952, "standard_error": 0.007, "cells": 4}, "static_dielectric_constant": {"mean": 15.691, "standard_error": 0.18, "cells": 4}, "tauc_gap_ev": {"mean": 5.753, "standard_error": 0.036, "cells": 4}, "mean_coordination": {"mean": 5.962, "standard_error": 0.072, "cells": 6}, "mean_bond_length_angstrom": {"mean": 2.119, "standard_error": 0.005, "cells": 6}, "formation_energy_ev_per_atom": {"mean": -3.631, "standard_error": 0.011, "cells": 6}, "neighbours": {"Hf": {"O": {"number": 6.216, "median_distance_angstrom": 2.097}}, "O": {"Hf": {"number": 1.63, "median_distance_angstrom": 2.097}, "Si": {"number": 0.419, "median_distance_angstrom": 1.633}, "Y": {"number": 1.201, "median_distance_angstrom": 2.318}}, "Si": {"O": {"number": 4.075, "median_distance_angstrom": 1.633}}, "Y": {"O": {"number": 6.671, "median_distance_angstrom": 2.318}}}, "spectrum": {"note": "Near and below the gap it includes the defect states that so fast a quench leaves.", "photon_energy_ev": [4.8, 5.3, 5.8, 6.3, 6.8, 7.3, 7.8, 8.3, 8.8], "epsilon_2": [0.0, 0.001, 0.034, 0.35, 1.163, 2.493, 3.649, 4.331, 4.63]}, "notes_on_the_results": {"remarks": ["HSE06's highest filled and lowest empty levels at Γ, which may be a defect's, lie 5.55, 5.71, 5.30, 5.65 eV apart in the cells. It puts the six levels on each side of the gap 1.11 eV further apart, on average, than r²SCAN does.", "Tauc's line is fitted to the cells' mean r²SCAN spectrum of independent electrons, raised by that much, where α is 30,000 to 200,000 cm⁻¹. α first reaches 10,000 cm⁻¹ at 5.95 eV and 100,000 cm⁻¹ at 6.60 eV.", "The cells' own indices are 1.932, 1.962, 1.956, 1.958, and those cells' mean density is 6.787 g/cm³."]}, "run_times": ["melt and quench on the learned potential PET-MAD-S 1.6 (with VASP's single points, to correct its pressure), 6 runs (97 to 102 atoms): 5,770 to 8,159 s each on 4 vCPUs (AMD EPYC, Intel Xeon).", "r²SCAN+rVV10 relaxation in VASP, 6 runs (97 to 102 atoms): 329 to 1,253 s each on 16 vCPUs (AMD EPYC, Intel Xeon).", "r²SCAN response to a field in VASP, 4 runs (99 to 102 atoms): 1,297 to 1,896 s each on 16 vCPUs (AMD EPYC).", "r²SCAN+rVV10 force constants in VASP, 4 runs (99 to 102 atoms): 347 to 1,734 s each on 16 vCPUs (AMD EPYC, Intel Xeon).", "r²SCAN+rVV10 elastic constants in VASP, 6 runs (97 to 102 atoms): 795 to 1,240 s each on 16 vCPUs (AMD EPYC, Intel Xeon).", "HSE06 levels in VASP, 4 runs (99 to 102 atoms): 286 to 381 s each on 16 vCPUs (AMD EPYC).", "r²SCAN optical spectrum in VASP, 4 runs (99 to 102 atoms): 429 to 1,627 s each on 16 vCPUs (AMD EPYC, Intel Xeon)."]}